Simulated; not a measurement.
{"formula": "TaFe4Ag", "space_group": "F-43m", "property": "magnetic ground state among collinear orders", "method": {"name": "r²SCAN", "program": "dft", "known_error": "On metals of V to Ni other than oxides and halides in our tests, it told rightly whether a magnet has a net moment or is an antiferromagnet in 82 of 96, made strong magnets' net moments 14% too large on average, and gave moments to 13 of 22 that have no magnetic order. Its competing phases and elements may have used any of our builds. Put on one zero, their energies agreed within 0.13 meV per atom in nine of ten, but about one magnetic run in fifty ended in another state."}, "notes": ["The moments are spins alone, and a site's is that within a sphere whose radius is about 0.4 of its atom's shortest bond.", "The values with spin–orbit coupling rest on a further run, with no atom moved and the spins started along c. All the others leave it out.", "Moments that are too large can reverse the polarisation's sign, as they do in iron.", "r²SCAN puts the magnetic metals Cr, Fe and Co too low in energy beside many of their compounds, so one that has been made can seem unstable, most of all where that element is among its competing phases.", "In our tests r²SCAN made most magnetic metals' net moments too large, a few by over half. A weak moment can be several times too large, and even a large one may not be real.", "The magnetic orders were compared without spin–orbit coupling, which is strong on Ta, and can change which is lowest."], "caution": "Some of these results are doubtful; see the notes after them.", "values": {"magnetic_order": "ferrimagnetic", "kind_of_order_is_decided_in_this_method": true, "net_moment_μB_per_formula_unit": 8.58, "magnetisation_T": 1.24, "site_moments_μB": {"Ta": -0.88, "Fe": 2.56}, "spin_polarisation_at_fermi_level_percent": -60, "with_spin_orbit": {"sizes_of_spin_moments_μB": {"Ta": 0.89, "Fe": 2.55}, "net_spin_moment_μB_per_formula_unit": 8.5}, "without_it_on_the_same_k_points": {"sizes_of_spin_moments_μB": {"Ta": 0.91, "Fe": 2.54}, "net_spin_moment_μB_per_formula_unit": 8.46}, "list_of_orders": [{"order": "parallel spins on Fe with Ta opposed", "energy_meV_per_magnetic_atom": 0}, {"order": "spins opposed in none of the Fe–Fe pairs at 2.40 Å and half at 2.45 Å", "energy_meV_per_magnetic_atom": 105}, {"order": "spins opposed in none of the Fe–Fe pairs at 2.40 Å and 2/3 at 2.45 Å", "energy_meV_per_magnetic_atom": 146}, {"order": "spins opposed in half of the Fe–Fe pairs at 2.40 Å and none at 2.45 Å", "energy_meV_per_magnetic_atom": 155}]}, "structure": {"cell": {"a": 6.859}, "sites": [["Ta", "4a", 0, 0, 0], ["Fe", "16e", 0.6262, 0.6262, 0.6262], ["Ag", "4c", 0.25, 0.25, 0.25]], "relaxed_in": "r²SCAN", "starting_structure": "a calculated one from the Alexandria database"}, "ground_state": {"method": "r²SCAN", "program": "dft", "energy_above_hull_meV_per_atom": 164}, "notes_on_the_results": {"notes": ["By their coarse meshes of k-points, the list's energies can be several meV off.", "The polarisation is averaged over about 0.1 eV, and is negative since it favours the minority spin.", "This is the lowest state found from nine collinear starts. The list's distances and energies, per Fe, are from rougher runs with fewer k-points, on the structure relaxed from parallel spins. With the two compared states relaxed and with the full k-points, the best other state whose large spins aren't parallel lies 99 meV per Fe higher. The list leaves out further states, from +220 up."]}}